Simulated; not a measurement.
{"formula": "CdO", "space_group": "P6_3mc", "property": "orbital make-up of the electronic states", "method": {"name": "r²SCAN, with Löwdin's projections of the states", "program": "our DFT code", "known_error": "In our tests on 61 crystals, our DFT code and VASP agreed within 0.05 eV on a centre and 1 point on a share nine times in ten, but another choice of orbitals often changes a share by 10 to 60% of itself, and typically moves a centre by 0.1 eV, or by 0.3 for an early metal's d and 0.7 for a metal's p."}, "notes": ["Our DFT code projects the states on free atoms' orbitals, made orthogonal by Löwdin's method, and our own script averages over energy, so counts and shares are approximate.", "A shell's centre is the mean energy of the middle 80% of its filled states, over all its element's atoms, and its marks are the means around their 10% and 90% points. Its count includes its share of the bonds, so a formally empty shell has one too.", "What a shell has below the lowest energy that is counted, as in the 2s bands of N, O and F, is left out, so its count can be short.", "In our tests against measurement (in arXiv:1505.05245 and arXiv:2007.11150), r²SCAN put the d states of Zn and Cd 1.6 to 3.2 eV too high.", "Energies are from the valence-band top, and states are counted down to −12 eV, or −17 for Cd 4d. A shell may have gaps between its marks, so its centre is a mean and needn't be a level. Weight in a distant band can pull a mark far out, and the centre too.", "The shares of the highest filled and the lowest empty state are means over any states that are degenerate with them. Those within 0.3 eV can differ, since a flatter band nearby can outweigh that state.", "The remaining notes are on the crystal's structure and ground state.", "The gap of an oxide of Zn, Cd, In or tetravalent Sn in r²SCAN is often half the real one."], "caution": "Some of these results are doubtful; see the notes after them.", "values": {"filled_shells": {"Cd 4d": {"electrons_per_atom": 9.9, "centre_eV": -6.5, "lower_mark_eV": -7.1, "upper_mark_eV": -4.9}, "O 2p": {"electrons_per_atom": 5.3, "centre_eV": -1.96, "lower_mark_eV": -5.5, "upper_mark_eV": -0.6}}, "shares_within_0.3_eV_of_the_valence_band_top_percent": {"O 2p": 85, "Cd 4d": 13, "the rest": 2}, "shares_within_0.3_eV_of_the_conduction_band_bottom_percent": {"O 2p": 18, "Cd 4d": 2, "the rest": 80}, "shares_of_the_highest_filled_state_percent": {"O 2p": 84, "Cd 4d": 15, "the rest": 1}, "shares_of_the_lowest_empty_state_percent": {"O 2p": 3, "Cd 4d": 1, "the rest": 97}}, "structure": {"cell": {"a": 3.652, "c": 5.626}, "sites": [["Cd", "2b", "1/3", "2/3", 0], ["O", "2b", "1/3", "2/3", 0.3947]], "relaxed_in": "r²SCAN", "starting_structure": "a calculated one from the Open Quantum Materials Database"}, "ground_state": {"method": "r²SCAN", "program": "our DFT code", "energy_above_hull_meV_per_atom": 78, "magnetic_order": "none"}, "notes_on_the_results": {"notes": ["At the conduction-band bottom the band is so light that few k-points lie near it, so the shares within 0.3 eV of it may be off by 10 points.", "The rest of the states lies in shells that aren't named, such as most elements' outer s, or in no orbital, as between the atoms. At the conduction-band bottom it is so large that the named shells are a poor description. Most metals' empty p shells aren't projected on, so their neighbours' counts and shares take in part of that weight.", "The remaining notes are on the crystal's structure and ground state.", "The crystal's relaxation began in space group Cmc2_1 with 4 atoms in the primitive cell, and ended within 0.03 Å of the higher symmetry of space group P6_3mc.", "Started from a learned potential's guess instead, DFT relaxes the crystal into another form, with space group P6_3/mmc and 15.32 Å³ per atom, which is 30 meV per atom lower.", "The crystal lies 78 meV per atom above another structure of this formula, a measured one (COD 9006671) in space group Fm-3m."]}, "run_times": {"this_property": ["Our DFT code, r²SCAN single point with density of states (4 atoms, 405 k-points, 3,240-point k-mesh for the density of states): 35 s on 4 vCPUs (AMD EPYC)."]}}